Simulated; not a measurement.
{"what": "Modifying a surface, as before an etch: added O, on diamond(100)-(2×1), with one H on each dimer atom", "coverage": "16 O atoms in the cell, which is 15.8 per nm², or 1 for each (1×1) cell of the unreconstructed face", "series": "The coverage changes, through 1, 2, 8 and 16 in the cell.", "method": "Plane-wave PAW DFT in our DFT code, with a smooth cutoff centred on 570 eV, a Γ-centred 3×3 mesh, a dipole correction, and Gaussian smearing of 0.02 eV, extrapolated to zero. Slabs and gases were relaxed in r²SCAN+rVV10. RPBE, rev-vdW-DF2 and HSE06 are single points on the r²SCAN+rVV10 structures and lattice, and of those only rev-vdW-DF2 has dispersion. The cell keeps the untreated lattice, so a modified layer can be strained. Energies have no zero-point, thermal or spin–orbit terms, and none is a barrier. Each slab's energy had a search for lower electronic states, spin-polarised ones included (a lighter one in HSE06). Each gas is the lowest of a few shapes, in each functional's own lowest spin, which needn't be the measured ground state.", "starting_surface": "C₁₂₈H₃₂, over 101.2 Å². The slab was cut from the bulk crystal, with 8 atomic layers and a back of H-ended dimers. The lowest 3 layers and their H are held.", "search": "Basin hopping with short anneals, on the learned potentials PET-MAD-XS and PET-MAD-S (1.6), which have no spin, tried 21,357 structures, with the added atoms on the surface, in its bonds and beneath it. The surface's own atoms could move, but none was added or lost. A structure didn't count if a molecule had come off, if two like added atoms had bonded, if one lay among the held atoms, or if it stood over 6 Å above the starting top. DFT calculated 16 of them and relaxed 9, with PET-MAD-S choosing the optimiser's steps. The lowest in this cell needn't be the real surface's form, nor one that it can reach.", "known_errors": "This kind's check against measurements passed for structures, and missed for energies and levels. In r²SCAN+rVV10, 25 bond lengths of adatoms on metals, Si and Ge were off by a mean 1.3% (0.03 Å), and the commonest site was right in all 30 layers, though for I on Ni(100) the lowest structure was a rebuilt one, and not the measured overlayer. It overbound H, O, Cl and I on metals by a mean 12% of the bond to the free atom (0.41 eV in 14 cases, against a mark of 8%), and by 28% in the four with a halogen. On those 14, rev-vdW-DF2 erred by 12% and RPBE by 5%. They take the lowest calculated coverage, which can be below the measured one. In r²SCAN+rVV10, eight changes of a work function, ionisation energy or electron affinity were off by a mean 38% (0.51 eV, against a mark of 25%), and 11 of 12 measured signs were right. The largest error was 87% (2.6 eV), for O on diamond, where the search found a rebuilt layer that the real surface needn't have. No binding energy was checked on a semiconductor. Against nine measured enthalpies of reactions among main-group gases, the bare electronic energies were off by a mean 2% (0.16 eV) in r²SCAN+rVV10, 8% in RPBE, 5% in rev-vdW-DF2 and 2% in HSE06. Against four of tungsten's fluorides, which also lack spin–orbit coupling, r²SCAN+rVV10 overbound by a mean 7% (0.9 eV). Removal energies haven't been checked against measurements, and aren't etch rates. They can jump by several eV between coverages, with how well the hole heals. Of about 1,600 whose remaining atoms another calculation also reached, a fifth were over 10% lower with the rest in its lowest known form. RPBE's removal energies can be far below the others'. In one test each on Si, TiN and HfO₂, relaxing the slabs in RPBE at its own volume raised them by 1, 5 and 19% (up to 0.65 eV), which closed under a fifth of that difference. A second search, twice as hard and from another seed, ended over 0.05 eV a cell above or below the first in 3 of 78 plain overlayers, and in 33 of 76 rebuilt layers. Those 33 differed by a median 3% of the mean reaction energy (0.04 eV), and four by over 10%. On the same structures and one k-point, VASP differed from our DFT code by a mean 0.7% in both 173 reaction energies (0.01 eV) and 100 removal energies (0.03 eV).", "lowest_structure_in_r²SCAN+rVV10": "The added atoms lie on the surface, and break none of its back bonds.", "reaction_energies_eV (negative is downhill)": [{"reaction": "1/2 O₂(g) → O(surface)", "mean_from_the_starting_surface": {"r²SCAN+rVV10": -1.71, "RPBE": -1.19, "rev-vdW-DF2": -1.68, "HSE06": -1.59}, "methods_on_its_sign": "they agree", "mean_from_8_to_16_in_the_cell": {"r²SCAN+rVV10": -1.54, "RPBE": -0.97, "rev-vdW-DF2": -1.5, "HSE06": -1.4}}, {"reaction": "O(g) → O(surface)", "mean_from_the_starting_surface": {"r²SCAN+rVV10": -4.54, "RPBE": -4.08, "rev-vdW-DF2": -4.76, "HSE06": -4.3}, "methods_on_its_sign": "they agree"}, {"reaction": "H₂O(g) → O(surface) + H₂(g)", "mean_from_the_starting_surface": {"r²SCAN+rVV10": 0.78, "RPBE": 1.17, "rev-vdW-DF2": 0.75, "HSE06": 1.03}, "methods_on_its_sign": "they agree"}], "taking_off_an_atom": {"about": "The energy to take one atom of the surface into the gas, alone or with ligands from within 5 Å. PET-MAD-S ranked up to 12 unlike atoms that have enough within that reach, mostly with only their own and the nearest others, and DFT relaxed what the easiest of those left behind. That had no further search, so each value is an upper bound on its reaction's energy in this cell. A lone atom was taken from a modified site. Bonds and moves are net changes, since a like atom can drop into the hole. Only these products were tried.", "from_this_surface": [{"leaves_as": "C(g)", "its_unpaired_electrons_in_r²SCAN+rVV10": 2, "energy_eV": {"r²SCAN+rVV10": 9.64, "RPBE": 9.16, "rev-vdW-DF2": 9.69, "HSE06": 9.87}, "methods_on_the_sign": "they agree", "bonds_cut": {"C–C": 3, "C–O": 1}, "net_bonds_gained_by_the_rest": {"C–O": 2, "C–H": 1, "O–H": -1}, "atoms_tried": 2, "largest_move_of_the_rest_Å": 2.52}, {"leaves_as": "CO(g)", "its_unpaired_electrons_in_r²SCAN+rVV10": 0, "energy_eV": {"r²SCAN+rVV10": 5.27, "RPBE": 3.39, "rev-vdW-DF2": 4.87, "HSE06": 5.35}, "methods_on_the_sign": "they agree", "bonds_cut": {"C–C": 3, "O–H": 1}, "net_bonds_gained_by_the_rest": {"O–H": 1, "C–O": -1}, "its_ligands": "It had 1 of its 1 ligand already.", "atoms_tried": 4, "largest_move_of_the_rest_Å": 1.73}, {"leaves_as": "CO₂(g)", "its_unpaired_electrons_in_r²SCAN+rVV10": 0, "energy_eV": {"r²SCAN+rVV10": 2.85, "RPBE": 1.12, "rev-vdW-DF2": 2.53, "HSE06": 2.97}, "methods_on_the_sign": "they agree", "bonds_cut": {"C–C": 3, "C–O": 1, "O–H": 2}, "net_bonds_gained_by_the_rest": {"C–H": 2}, "its_ligands": "It had 1 of its 2 ligands, and took 1 from other atoms.", "atoms_tried": 4, "largest_move_of_the_rest_Å": 2.65}], "from_the_starting_surface": [{"leaves_as": "CH(g)", "its_unpaired_electrons_in_r²SCAN+rVV10": 1, "energy_eV": {"r²SCAN+rVV10": 10.74, "RPBE": 10.02, "rev-vdW-DF2": 10.79, "HSE06": 11.13}, "methods_on_the_sign": "they agree", "bonds_cut": {"C–C": 3}, "its_ligands": "It had 1 of its 1 ligand already.", "atoms_tried": 3, "largest_move_of_the_rest_Å": 0.38}]}, "the_modified_layer": {"about": "All in r²SCAN+rVV10, as means over each group. For the surface's own atoms, two numbers are the values before and after the modification. Bonds are judged by distance. A back bond joins two of the starting surface's atoms, other than H and terminal groups, and counts as broken once it's 25% longer or another atom has gone into it. ICOHP (more negative for a stronger covalent bond, and not a bond energy) and the bond order ICOBI come from our DFT code's own, still provisional projection, and compare only between bonds of the same elements. Bader's charges are left out where their basins are in doubt. Löwdin's depend on the projection, and show only trends.", "added_atoms": [{"atoms": "16 O, bonded to 1 C and 1 H", "height_over_those_Å": 0.56, "Bader_charge_e": -1.18, "Löwdin_charge_e": -0.48, "O–C": {"length_Å": 1.395, "ICOHP_eV": -12.81, "ICOBI": 0.99}, "O–H": {"length_Å": 0.995, "ICOHP_eV": -8.89, "ICOBI": 0.67}}], "lowest_and_highest_added_atom_over_the_starting_top_Å": [0.27, 0.35], "mean_distance_to_the_nearest_like_added_atom_Å": {"O": 2.5}, "the_surface's_atoms": [{"atoms": "16 C, bonded to 1 O of the added atoms", "rise_Å": 0.01, "Bader_charge_e": [0.01, 0.56], "change_of_Löwdin_charge_e": 0.35, "back_bonds_an_atom": {"before": 3.0, "kept": 3.0}, "kept_back_bonds": {"to": "C", "length_Å": [1.566, 1.57], "ICOHP_eV": [-10.07, -10.04], "ICOBI": [0.961, 0.917]}}], "broken_back_bonds_in_the_cell": 0}, "levels_eV": {"about": "The edges are the highest filled and lowest empty levels on the mesh, from the vacuum over the top face. The whole slab's are often states of its untreated back, so the upper half's take only levels with a third or more of their weight above about the starting slab's middle, and can jump by 1 eV or more as a level crosses that share. They are a thin slab's, which may be surface states, and aren't the bulk's ionisation energy or electron affinity.", "edges": {"r²SCAN+rVV10": {"before": {"whole_slab": [-4.39, -0.44], "upper_half": [-4.39, -0.44]}, "after": {"whole_slab": [-6.04, -2.61], "upper_half": [-6.04, -1.29]}}, "HSE06": {"before": {"whole_slab": [-4.87, -0.55], "upper_half": [-4.87, -0.55]}, "after": {"whole_slab": [-6.73, -2.88], "upper_half": [-6.73, -0.96]}}}, "rise_of_the_vacuum_level_over_the_held_atoms'_potential": {"r²SCAN+rVV10": 2.17, "RPBE": 2.07, "rev-vdW-DF2": 2.12, "HSE06": 2.33}}, "other_structures": {"others_that_r²SCAN+rVV10_relaxed_to_within_0.01_to_0.2_eV_a_cell": 3, "some_with_other_sites_or_bonds (which needn't be the next lowest)": [{"r²SCAN+rVV10_energy_above_this_one_eV_a_cell": 0.55, "added_atoms": "8 O bonded to 2 C; 4 O bonded to 1 C and 1 H; 4 O bonded to 2 H. Broken bonds of the surface's own: 4."}]}, "structure": {"about": "Relaxed in r²SCAN+rVV10, in Cartesian Å, and without its 80 deepest atoms.", "cell": [[10.062, 0.0, 0.0], [0.0, 10.062, 0.0], [0.0, 0.0, 28.0]], "added": ["O 5.07 3.70 10.48", "O 0.04 3.70 10.48", "O 5.00 8.73 10.48", "O 10.03 8.73 10.48", "O 2.55 1.34 10.45", "O 7.58 1.34 10.45", "O 7.51 6.37 10.45", "O 2.48 6.37 10.45", "O 7.57 3.85 10.42", "O 7.53 8.88 10.42", "O 2.50 8.88 10.42", "O 2.54 3.85 10.42", "O 5.01 6.22 10.40", "O 0.02 1.19 10.40", "O 5.05 1.19 10.40", "O 10.04 6.22 10.40"], "others": ["H 6.66 3.67 10.77", "H 1.62 3.67 10.77", "H 3.41 8.70 10.77", "H 8.44 8.70 10.77", "H 4.14 1.38 10.75", "H 5.92 6.41 10.75", "H 9.17 1.38 10.75", "H 0.89 6.41 10.75", "H 4.91 4.68 10.52", "H 9.94 4.68 10.52", "H 5.15 9.71 10.52", "H 0.12 9.71 10.52", "H 7.43 0.36 10.50", "H 7.66 5.39 10.50", "H 2.40 0.36 10.50", "H 2.63 5.39 10.50", "C 0.01 3.33 9.13", "C 5.04 3.33 9.13", "C 5.02 8.36 9.13", "C 10.05 8.36 9.13", "C 7.55 1.73 9.12", "C 7.54 6.76 9.12", "C 2.52 1.73 9.12", "C 2.51 6.76 9.12", "C 7.54 8.39 9.12", "C 7.55 3.36 9.12", "C 2.52 3.36 9.12", "C 2.51 8.39 9.12", "C 5.03 6.74 9.10", "C 10.06 6.74 9.10", "C 0.00 1.71 9.10", "C 5.04 1.71 9.10", "C 3.78 3.72 8.32", "C 6.28 8.75 8.32", "C 8.81 3.72 8.32", "C 1.25 8.75 8.32", "C 6.29 3.71 8.30", "C 1.26 3.71 8.30", "C 3.77 8.74 8.30", "C 8.80 8.74 8.30", "C 3.77 6.39 8.30", "C 6.29 1.36 8.29", "C 8.80 6.39 8.29", "C 1.26 1.36 8.29", "C 6.29 6.40 8.28", "C 1.26 6.40 8.28", "C 3.78 1.36 8.28", "C 8.81 1.36 8.28", "C 3.77 5.04 7.49", "C 8.80 5.04 7.49", "C 6.29 0.01 7.49", "C 1.26 0.01 7.49", "C 6.29 5.04 7.49", "C 1.26 5.04 7.49", "C 3.77 0.01 7.49", "C 8.80 0.01 7.49", "C 6.29 7.59 7.31", "C 8.81 2.56 7.31", "C 1.26 7.59 7.31", "C 3.78 2.56 7.31", "C 6.29 2.56 7.31", "C 8.80 7.59 7.31", "C 1.26 2.56 7.31", "C 3.77 7.59 7.31", "C 5.03 5.04 6.57", "C 7.55 5.04 6.57", "C 2.52 5.04 6.57", "C 5.03 0.01 6.57", "C 10.06 5.04 6.57", "C 7.55 0.01 6.57", "C 0.00 0.01 6.57", "C 2.52 0.01 6.57", "C 5.03 7.59 6.46", "C 5.03 2.56 6.46", "C 7.55 2.56 6.46", "C 7.54 7.59 6.46", "C 10.06 7.59 6.46", "C 0.00 2.56 6.46", "C 2.52 2.56 6.46", "C 2.51 7.59 6.46"]}, "run_times": ["r²SCAN+rVV10 relaxation of the starting surface in our DFT code, with other functionals' single points (160 atoms): 915 s on 16 vCPUs (Intel Xeon).", "r²SCAN+rVV10 relaxations of a gas in our DFT code, with other functionals' single points, 8 runs (1 to 3 atoms): 29 to 1,543 s each on 8 vCPUs (AMD EPYC).", "relaxations with the treatment undone, on the learned potential PET-MAD-S (1.6): 91 s on 16 vCPUs (Intel Xeon).", "r²SCAN+rVV10 relaxations of the surfaces that products leave behind, in our DFT code, with other functionals' single points, 3 runs (158 to 174 atoms): 731 to 8,465 s each on 16 vCPUs (AMD EPYC, Intel Xeon).", "HSE06 single points in our DFT code, from r²SCAN+rVV10's states, 2 runs (158 to 174 atoms): 101 to 146 s each on one H100.", "a look for atoms to remove, on the learned potential PET-MAD-S (1.6): 74 s on 16 vCPUs (Intel Xeon).", "basin hopping on the learned potentials PET-MAD-XS and PET-MAD-S (1.6), 2 runs (176 atoms): 9,989 to 13,500 s each on 16 vCPUs (AMD EPYC).", "r²SCAN+rVV10 relaxations of a coverage's candidates in our DFT code, with other functionals' single points (176 atoms): 3,826 s on 16 vCPUs (Intel Xeon)."]}